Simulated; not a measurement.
{"series": "Co in the voids of amorphous equal alloys of Ru", "what_changes": "the other metal", "about": "These values are gathered from the members' own records, and the series may have further members that aren't given here. A pair of members is compared in the methods that have both. The methods disagree on it if two put it in opposite orders, each by more than any stated margin, and it's otherwise too close to tell if one is within that margin. Signs are counted likewise. A percentage is null where the mean size is within the margin. Agreement between methods doesn't show that they're right.", "quantities": [{"quantity": "the mean solution energy of an extra atom that was put into a void, against its element, in eV", "methods_and_checks": ["Plane-wave PAW DFT, on paths that a learned potential proposed, in cells of 100 to 120 atoms that learned potentials quenched. The other methods are single points on them, and PBEsol's and RPBE's are scaled to their own volumes. This missed its check. In 16 scored cases in glasses of metals alone, the main method's mean barrier was on average 48% from the measured activation energy of diffusion (Hahn et al., 1987; Dörner and Mehrer, 1991; Sharma et al., 1994; Faupel et al., 2003; Rigoni et al., 2024), and too low in all, where our mark was 20%. So these single hops' barriers and rates shouldn't be taken for those of long-range diffusion. Changes between guests in one glass were off by a mean of 0.18 eV, or 65% of their measured size, and 8 of the 8 over 0.3 eV had the right sign. Ag's mean barrier in CuZr was 32% over a doubtful measurement that we had set aside beforehand. No solution energy was checked. Sites differ, so in nitrides and carbides a case's mean solution energy has a standard error of about 0.24 eV (34% of its typical size), and its mean barrier one of 0.23 eV (18%). In other hosts those are 0.16 eV (26%) and 0.18 eV (16%)."], "members": [{"member": "amorphous Ru₅₀Ti₅₀"}, {"member": "amorphous Ru₅₀Zr₅₀"}, {"member": "amorphous Ru₅₀Ta₅₀"}]}, {"quantity": "the mean barrier of the lowest single hop that was found from where it came to rest, in eV", "methods_and_checks": ["Plane-wave PAW DFT, on paths that a learned potential proposed, in cells of 100 to 120 atoms that learned potentials quenched. The other methods are single points on them, and PBEsol's and RPBE's are scaled to their own volumes. This missed its check. In 16 scored cases in glasses of metals alone, the main method's mean barrier was on average 48% from the measured activation energy of diffusion (Hahn et al., 1987; Dörner and Mehrer, 1991; Sharma et al., 1994; Faupel et al., 2003; Rigoni et al., 2024), and too low in all, where our mark was 20%. So these single hops' barriers and rates shouldn't be taken for those of long-range diffusion. Changes between guests in one glass were off by a mean of 0.18 eV, or 65% of their measured size, and 8 of the 8 over 0.3 eV had the right sign. Ag's mean barrier in CuZr was 32% over a doubtful measurement that we had set aside beforehand. No solution energy was checked. Sites differ, so in nitrides and carbides a case's mean solution energy has a standard error of about 0.24 eV (34% of its typical size), and its mean barrier one of 0.23 eV (18%). In other hosts those are 0.16 eV (26%) and 0.18 eV (16%)."], "members": [{"member": "amorphous Ru₅₀Ti₅₀"}, {"member": "amorphous Ru₅₀Zr₅₀"}, {"member": "amorphous Ru₅₀Ta₅₀"}]}, {"quantity": "the mean energy at that hop's top, against the guest's element, in eV", "methods_and_checks": ["Plane-wave PAW DFT, on paths that a learned potential proposed, in cells of 100 to 120 atoms that learned potentials quenched. The other methods are single points on them, and PBEsol's and RPBE's are scaled to their own volumes. This missed its check. In 16 scored cases in glasses of metals alone, the main method's mean barrier was on average 48% from the measured activation energy of diffusion (Hahn et al., 1987; Dörner and Mehrer, 1991; Sharma et al., 1994; Faupel et al., 2003; Rigoni et al., 2024), and too low in all, where our mark was 20%. So these single hops' barriers and rates shouldn't be taken for those of long-range diffusion. Changes between guests in one glass were off by a mean of 0.18 eV, or 65% of their measured size, and 8 of the 8 over 0.3 eV had the right sign. Ag's mean barrier in CuZr was 32% over a doubtful measurement that we had set aside beforehand. No solution energy was checked. Sites differ, so in nitrides and carbides a case's mean solution energy has a standard error of about 0.24 eV (34% of its typical size), and its mean barrier one of 0.23 eV (18%). In other hosts those are 0.16 eV (26%) and 0.18 eV (16%)."], "members": [{"member": "amorphous Ru₅₀Ti₅₀"}, {"member": "amorphous Ru₅₀Zr₅₀"}, {"member": "amorphous Ru₅₀Ta₅₀"}]}]}